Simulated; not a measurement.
{"formula": "Ti4AuC2Bi", "space_group": "P-6m2", "property": "optical response and colour of a metal", "method": {"name": "r²SCAN", "program": "dft", "known_error": "In our tests on 21 metals, its reflectance near 633 nm missed the measured one by 4 percentage points in the median, but by 19 to 28 in copper, TiN and AuAl₂, and in an earlier test by 38 in VN."}, "notes": ["The spectrum is that of independent particles, without local fields or spin–orbit coupling. The free electrons' damping isn't calculated, but taken as 0.1 eV. The transitions between bands are smeared by 0.1 eV, and their lifetimes, which would smooth peaks and dips, are left out.", "A reflectance is a flat surface's at normal incidence, and the colour is that of its mirror reflection in daylight. They and ε are means over polarisations. The film is free-standing and has that mean ε, and the sunlight is AM1.5G. The sphere is far smaller than the wavelength, and a value for a range is a mean over photon energy. The dip is the lowest clear local minimum from 390 to 750 nm, and its place is only rough.", "The lowest plasmon is taken as the first energy at which ε₁ rises through zero with an ε₂ under 2, or under 5 if that zero is sharp. The strongest peak of energy loss can lie far higher. Over 8 eV ε₁ often grazes zero, so the plasmon can be many eV wide, and another zero could have counted. Its energy hasn't been tested against measurement."], "structure": {"cell": {"a": 3.179, "c": 13.57}, "sites": [["Ti", "2g", 0, 0, 0.3251], ["Ti", "2h", "1/3", "2/3", 0.1615], ["Au", "1a", 0, 0, 0], ["C", "2i", "2/3", "1/3", 0.2445], ["Bi", "1d", "1/3", "2/3", 0.5]], "relaxed_in": "r²SCAN", "starting_structure": "a calculated one from the Open Quantum Materials Database"}, "values": {"unscreened_plasma_energy_of_free_electrons_eV": 3.49, "least_unscreened_plasma_energy_over_polarisations_eV": 2.79, "polarisation_of_plasmon_and_onset": "across c", "lowest_plasmon_eV": 15.21, "interband_onset_eV": null, "reflectance_percent": {"450 nm": 46, "550 nm": 51, "633 nm": 56, "650 nm": 57}, "permittivity_at_633_nm": {"ε1": -4.3, "ε2": 19}, "dip_in_reflectance": {"wavelength_nm": 480, "reflectance_percent": 42}, "interband_ε2": {"0.5 eV": 111, "0.75 eV": 59, "1 eV": 35, "1.25 eV": 29, "1.5 eV": 23, "2 eV": 18, "3 eV": 13, "5 eV": 13}, "plasmonic_quality_−ε1/ε2_at_633_nm": 0.23, "colour_CIELAB": {"L*": 76, "a*": 3, "b*": 6, "C*": 7}, "sunlight_absorbed_by_an_opaque_piece_percent": 42, "daylight_through_a_10_nm_film_percent": 29, "width_of_hyperbolic_range_eV": 0.0, "absorption_of_a_small_sphere_in_water_um2_per_um3": {"400 to 700 nm": 15, "700 to 1350 nm": 5.5}, "mean_interband_ε2_from_800_to_2500_nm": 46}, "ground_state": {"method": "r²SCAN", "program": "dft", "energy_above_hull_meV_per_atom": 77, "magnetic_order": "none"}, "notes_on_the_results": {"notes": ["The free electrons' plasma energy is 3.49 eV (3.8 across c and 2.8 along c). The plasmon is given for light polarised across c, where the crystal conducts best. That polarisation's ε₁ first rises through zero at 1.67 eV, but with an ε₂ of 24 that is too damped to count as a plasmon. The lowest zero that is sharp, or has little loss, is the plasmon at 15.21 eV.", "Up to 8 eV, the mean ε₂ of the transitions between bands has a local peak of 15 at 4.8 eV. For light polarised across c, the ε₂ of the transitions between bands is already over 1 at 0.3 eV, the lowest energy that is looked at, so no onset is given. A clear window, in which it stays under 1 just above the plasmon, is looked for only where the plasmon lies under 5 eV.", "At 633 nm, by axis, ε is −6.3 + 23i across c and −0.16 + 11i along c. Depending on the polarisation, it reflects 62% across c and 44% along c, a contrast of 18 points.", "Between 0.5 and 5 eV, a small sphere of it in water absorbs with its most prominent peak at 2.40 eV, where its cross-section for each volume is 19 μm² per μm³ and ε is 1.9 + 8.4i for the polarisation that absorbs most. By 5 eV that cross-section has risen further, to 43. The sphere's plasmon needs ε₁ near −3.5 and a small ε₂.", "From 2.70 eV to 4.11 eV, ε₁ is negative for one polarisation and positive for another, and that is the widest of several such stretches. But to count as hyperbolic it has to be larger in size than ε₂ in both, and no such range is 0.05 eV wide. Within that stretch it comes nearest at 3.64 eV, where ε is −3.3 + 12i across c and 6.0 + 11i along c."]}, "run_times": {"this_property": ["r²SCAN single point with independent-particle optics (8 atoms, 784 k-points, 103 bands, k·p interpolation between the k-points): 56 s on 4 vCPUs (AMD EPYC)."]}}